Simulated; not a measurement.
{"formula": "LaTa3O9", "space_group": "Pnma", "property": "effective masses", "method": {"name": "r²SCAN without spin–orbit coupling or phonons, as the bare bands' conductivity masses, averaged over each edge's carriers at 300 K", "program": "The DFT code and BoltzTraP2 26.3.1", "known_error": "In our tests against HSE06 with spin–orbit coupling, r²SCAN's mean masses were 8% off for the electrons of 12 semiconductors and 13% off for the holes of nine, which were mostly too light."}, "notes": ["A carrier's mass is the harmonic mean over directions.", "The distance to the next band is the least at one k-point, among the states within 0.1 eV of the edge.", "Spin–orbit coupling on its heavy atoms can change the masses markedly.", "Coordinates of k are in the reciprocal axes of the conventional cell.", "The remaining notes are on the crystal's structure and ground state.", "In a wide-gap oxide of Ti, V, Nb, Ta, Mo or W, the gap in r²SCAN is typically 0 to 15% below the measured edge of absorption, by our tests."], "caution": "Some of these results are doubtful; see the notes after them.", "structure": {"cell": {"a": 6.589, "b": 7.685, "c": 12.528}, "sites": [["La", "4c", 0.0486, 0.25, 0.5231], ["Ta", "4a", 0, 0, 0], ["Ta", "8d", 0.2188, 0.0022, 0.2836], ["O", "4c", 0.1918, 0.25, 0.3186], ["O", "4c", 0.2938, 0.25, 0.7959], ["O", "4c", 0.4364, 0.25, 0.5204], ["O", "8d", 0.0271, 0.0327, 0.1565], ["O", "8d", 0.0899, 0.017, 0.6657], ["O", "8d", 0.2165, 0.5278, 0.4568]], "relaxed_in": "r²SCAN", "starting_structure": "a measured one from the Crystallography Open Database"}, "values": {"electron_mass_mₑ": 1.3, "electron_masses_by_direction_mₑ": {"along b": 0.46, "along a": 19, "along c": 35}, "electron_density_of_states_mass_mₑ": 5.8, "effective_density_of_conduction_states_at_300_K_per_cm3": 3.5e+20, "conduction_bottom_at": "zone-boundary point k = (0.5, 0, 0)", "distance_to_the_next_conduction_band_eV": 0.0, "hole_mass_mₑ": 2.5, "hole_masses_by_direction_mₑ": {"along c": 2.3, "along b": 2.4, "along a": 2.9}, "hole_density_of_states_mass_mₑ": 2.4, "effective_density_of_valence_states_at_300_K_per_cm3": 9.2e+19, "valence_top_at": "Γ", "distance_to_the_next_valence_band_eV": 0.0}, "ground_state": {"method": "r²SCAN", "program": "dft", "energy_above_hull_meV_per_atom": 0, "magnetic_order": "none"}, "notes_on_the_results": {"notes": ["Two bands meet at the conduction bottom.", "With spin–orbit coupling the conduction bottom is at Γ, so the electrons' masses may differ from these."]}, "run_times": {"this_property": ["r²SCAN single point with band energies, 5 runs (52 atoms, 18 k-points): from 22 s (bands at 24 k-points) to 2.6 min (bands at 320 k-points) on 16 vCPUs (AMD EPYC), summing to 7.2 min.", "r²SCAN single point with band energies (52 atoms, 18 k-points, bands at 1 k-point): 22 s on 4 vCPUs (AMD EPYC).", "BoltzTraP2, band interpolation and Boltzmann transport (52 atoms, 12 bands, 359 irreducible k-points): 4 s on 4 vCPUs (AMD EPYC).", "Together these used 1.9 vCPU-hours."]}}